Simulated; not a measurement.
{"formula": "Au2MnGe", "space_group": "Pmma", "property": "orbital make-up of the electronic states", "method": {"name": "r²SCAN, with Löwdin's projections of the states", "program": "our DFT code", "known_error": "In our tests on 61 crystals, our DFT code and VASP agreed within 0.05 eV on a centre and 1 point on a share nine times in ten, but another choice of orbitals often changes a share by 10 to 60% of itself, and typically moves a centre by 0.1 eV, or by 0.3 for an early metal's d and 0.7 for a metal's p."}, "notes": ["Our DFT code projects the states on free atoms' orbitals, made orthogonal by Löwdin's method, and our own script averages over energy, so counts and shares are approximate.", "A shell's centre is the mean energy of the middle 80% of its filled states, over all its element's atoms, and its marks are the means around their 10% and 90% points. Its count includes its share of the bonds, so a formally empty shell has one too.", "Energies are from the Fermi level, and states are counted down to −12 eV, or −17 for Ge 4s and Ge 4p. A shell may have gaps between its marks, so its centre is a mean and needn't be a level. Weight in a distant band can pull a mark far out, and the centre too.", "Densities of states are of both spins, and are converged to about 5%, except beside narrow peaks and in dips. Those at the Fermi level are averaged over about 0.1 eV, so beside a steep edge they take in its tail.", "The rest of the states lies in shells that aren't named, such as most elements' outer s, or in no orbital, as between the atoms. Most metals' empty p shells aren't projected on, so their neighbours' counts and shares take in part of that weight.", "These states are calculated without spin–orbit coupling, which would split Au 5d.", "The remaining notes are on the crystal's structure and ground state.", "r²SCAN can give a metal moments that are too large, or that the real one lacks, and can choose the wrong order."], "caution": "The crystal's structure or ground state is in some doubt; see the notes after the results.", "values": {"filled_shells": {"Au 5d": {"electrons_per_atom": 9.7, "centre_eV": -5.1, "lower_mark_eV": -6.6, "upper_mark_eV": -3.2}, "Mn 3d": {"electrons_per_atom": 5.5, "centre_eV": -3.47, "lower_mark_eV": -5.7, "upper_mark_eV": -1.7}, "Ge 4s": {"electrons_per_atom": 1.7, "centre_eV": -8.65, "lower_mark_eV": -11.1, "upper_mark_eV": -2.5}, "Ge 4p": {"electrons_per_atom": 3.0, "centre_eV": -3.64, "lower_mark_eV": -7.5, "upper_mark_eV": -0.7}}, "states_at_the_fermi_level_per_eV_per_atom": 0.35, "mean_states_per_eV_per_atom_in_ranges_from_the_fermi_level": {"−1.5 to 0 eV": 0.36, "−0.3 to 0 eV": 0.32, "0 to 0.3 eV": 0.39, "0 to 1.5 eV": 0.49}, "shares_at_the_fermi_level_percent": {"Ge 4p": 30, "Mn 3d": 23, "Au 5d": 11, "Ge 4s": 4, "the rest": 32}, "states_at_the_fermi_level_per_eV_per_atom_of_its_element": {"Au 5d": 0.077, "Mn 3d": 0.32, "Ge 4s": 0.059, "Ge 4p": 0.41}}, "structure": {"cell": {"a": 7.244, "b": 3.059, "c": 6.403}, "sites": [["Au", "4i", 0.0565, 0, 0.2152], ["Mn", "2f", 0.25, 0.5, 0.9128], ["Ge", "2e", 0.25, 0, 0.5624]], "relaxed_in": "r²SCAN", "starting_structure": "a calculated one from the Alexandria database"}, "ground_state": {"method": "r²SCAN", "program": "our DFT code", "energy_above_hull_meV_per_atom": 113, "magnetic_order": "antiferromagnetic", "kind_of_order_is_decided_in_this_method": false}, "notes_on_the_results": {"notes": ["Within 1.5 eV of the Fermi level the density of states, per eV and atom and averaged over about 0.1 eV, is highest (0.77) at the upper end of that range. Within 1.5 eV of the Fermi level it is lowest (0.26) at −0.35 eV.", "The remaining notes are on the crystal's structure and ground state.", "The magnetic order is undecided, since the lowest states are too close to rank with confidence."]}, "run_times": {"this_property": ["Our DFT code, r²SCAN single point with density of states (16 atoms, 180 k-points, 945-point k-mesh for the density of states, spin-polarised): 64 s on 16 vCPUs (AMD EPYC)."]}}